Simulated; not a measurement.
{"formula": "RbTlCuI3", "space_group": "Cmcm", "property": "electric field gradients and quadrupole couplings", "method": {"name": "r²SCAN+rVV10", "program": "dft", "known_error": "In our tests on 74 crystals, 83 quadrupole couplings of various elements lay typically 10% from the measured ones, and within 25% four times in five, though small ones can be far off."}, "notes": ["The gradients are for atoms at rest. Vzz is the tensor's principal value of largest size. A coupling is the size of eQVzz/h, for the isotope's tabulated quadrupole moment Q (Stone, IAEA, INDC(NDS)-0833, 2021). A site's number counts its element's sites in the structure's order.", "Spin–orbit coupling is left out, which can move the gradients at and beside Tl and I. In our tests it moved some heavy elements' by next to nothing, and Bi's in Bi₂Se₃ by over half.", "We haven't compared a gradient at Tl with measurement, so the known error doesn't cover it.", "The remaining notes are on the crystal's structure and ground state.", "r²SCAN binds monovalent Cu in halides too weakly against divalent Cu and the metal, by 0.3 to 0.5 eV for each Cu atom in our tests against measurement. So it makes the real CuCl, CuBr and CuI unstable, and halides with less Cu too stable.", "r²SCAN+rVV10 puts Cu's and Ag's filled d levels too high, so such a compound's gap is typically 1 to 2 eV too narrow, and can close.", "With spin–orbit coupling a gap in r²SCAN+rVV10 is usually too narrow, so it needn't be nearer the real one than the gap without."], "values": {"sites": {"Rb": {"Vzz_1e21_V_per_m2": -0.56, "asymmetry": 0.54, "isotope": "87Rb", "quadrupole_coupling_size_MHz": 1.82, "highest_NQR_line_MHz": 0.952}, "Tl": {"Vzz_1e21_V_per_m2": -5.1, "asymmetry": 0.39}, "Cu": {"Vzz_1e21_V_per_m2": -2.62, "asymmetry": 0.07, "Vzz_axis": "along c", "isotope": "63Cu", "quadrupole_coupling_size_MHz": 13.9, "highest_NQR_line_MHz": 6.97}, "I1": {"Vzz_1e21_V_per_m2": 17.0, "asymmetry": 0.14, "isotope": "127I", "quadrupole_coupling_size_MHz": 283, "highest_NQR_line_MHz": 84.6}, "I2": {"Vzz_1e21_V_per_m2": 16.1, "asymmetry": 0.63, "isotope": "127I", "quadrupole_coupling_size_MHz": 267, "highest_NQR_line_MHz": 75.1}}}, "structure": {"cell": {"a": 4.575, "b": 15.067, "c": 13.304}, "sites": [["Rb", "4c", 0, 0.2676, 0.25], ["Tl", "4a", 0, 0, 0], ["Cu", "4c", 0, 0.5575, 0.25], ["I", "4c", 0, 0.957, 0.25], ["I", "8f", 0, 0.3476, 0.586]], "relaxed_in": "r²SCAN+rVV10", "starting_structure": "a calculated one from the Alexandria database"}, "ground_state": {"method": "r²SCAN+rVV10", "program": "dft", "energy_above_hull_meV_per_atom": 51, "magnetic_order": "none"}, "notes_on_the_results": {"notes": ["By Löwdin's projections, Cu's d orbitals hold 9.93 electrons, and dxy + dx²−y² − (dxz + dyz)/2 − dz² is +0.01, with z along the axis of Vzz. These counts move charge from anions to cations, so they compare only between sites with like neighbours, and to about 0.03 electron. A positive imbalance makes Vzz more positive, but uneven p orbitals, which aren't counted, often outweigh it."]}, "run_times": {"this_property": ["r²SCAN+rVV10 single point with electric field gradients (12 atoms, 96 k-points): 87 s on 4 vCPUs (Intel Xeon).", "r²SCAN+rVV10 single point (12 atoms, 96 k-points): 92 s on 4 vCPUs (Intel Xeon).", "Together these used 12 vCPU-minutes."]}}